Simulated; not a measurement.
{"formula": "MgHfRh2", "space_group": "P4/mmm", "property": "electric field gradients and quadrupole couplings", "method": {"name": "r²SCAN", "program": "dft", "known_error": "In our tests on 74 crystals, 83 quadrupole couplings of various elements lay typically 10% from the measured ones, and within 25% four times in five, though small ones can be far off."}, "notes": ["The gradients are for atoms at rest. Vzz is the tensor's principal value of largest size. A coupling is the size of eQVzz/h, for the isotope's tabulated quadrupole moment Q (Stone, IAEA, INDC(NDS)-0833, 2021).", "Spin–orbit coupling is left out, which can move the gradients at and beside Hf. In our tests it moved some heavy elements' by next to nothing, and Bi's in Bi₂Se₃ by over half."], "caution": "Some of these results are doubtful; see the notes after them.", "values": {"sites": {"Mg": {"Vzz_1e21_V_per_m2": -0.08, "asymmetry": 0.0, "Vzz_axis": "along c", "isotope": "25Mg", "quadrupole_coupling_size_MHz": 0.394, "highest_NQR_line_MHz": 0.118}, "Hf": {"Vzz_1e21_V_per_m2": -3.2, "asymmetry": 0.0, "isotope": "177Hf", "quadrupole_coupling_size_MHz": 261, "highest_NQR_line_MHz": 55.9}, "Rh": {"Vzz_1e21_V_per_m2": -6.47, "asymmetry": 0.19}}}, "structure": {"cell": {"a": 4.403, "c": 3.267}, "sites": [["Mg", "1a", 0, 0, 0], ["Hf", "1c", 0.5, 0.5, 0], ["Rh", "2e", 0, 0.5, 0.5]], "relaxed_in": "r²SCAN", "starting_structure": "a calculated one from the Open Quantum Materials Database"}, "ground_state": {"method": "r²SCAN", "program": "dft", "energy_above_hull_meV_per_atom": 21, "magnetic_order": "none"}, "notes_on_the_results": {"notes": ["At Hf and Rh, a coarser mesh of k-points may change the gradient by up to a quarter, or by 0.04 × 10²¹ V/m² where it is small.", "The remaining notes are on the crystal's structure and ground state.", "The crystal lies 21 meV per atom above another structure of this formula, one from the Materials Project in space group Fm-3m."]}, "run_times": {"this_property": ["r²SCAN single point with electric field gradients (4 atoms, 15,552 k-points): 17 s on 16 vCPUs (AMD EPYC).", "r²SCAN single point with electric field gradients (4 atoms, 6,084 k-points): 64 s on 4 vCPUs (Intel Xeon).", "Together these used 8.8 vCPU-minutes."]}}